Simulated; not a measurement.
{"stack_from_the_bottom_up": "NiAl(110) | MoSi2(110)", "subject": "The electrical resistance and the adhesion of a clean, sharp join of two conductors, as at the floor of a via in a chip's wiring.", "series": ["Sharp joins with NiAl(110) (what changes is the other conductor, and with it the match of the lattices)", "Sharp joins with MoSi2(110) (what changes is the other conductor, and with it the match of the lattices)"], "method": {"structure": "Plane-wave PAW r²SCAN in our DFT code, at 0 K, with a smooth cutoff centred on 480 eV and no spin–orbit coupling. The slab has 155 atoms and 91 Å², with vacuum beyond it and a dipole correction. Its crystals share one plane lattice, at which each bulk was relaxed along the normal. Each lead's outer planes keep that bulk's spacing, and the upper ones move as one block. The rest was relaxed with 10 k-points in the plane and 0.2 eV of Gaussian smearing, without spin.", "search": "The learned potentials PET-MAD-XS and PET-MAD proposed forms, in 360 relaxations and short anneals. Those varied each crystal's translation and twin, and the number of each lead's atoms at its face (by whole formula units), which come from or go to its bulk. 2 of 2 independent searches ended within 0.01 J/m² of PET-MAD's lowest. r²SCAN relaxed 6 forms, and the lowest that kept both leads' crystals whole is given. The faces, their terminations and orientation, and the repeat were chosen, and not searched. The interfaces were kept sharp, so mixing and reaction weren't tried.", "resistance": "Landauer transmission at zero bias between two semi-infinite perfect crystals, from plane-wave PAW DFT in our DFT code, in r²SCAN, PBEsol and LAK (the meta-GGA of Lebeda, Aschebrock and Kümmel), all on one structure. The junction's potential comes from a slab of 310 atoms, with about 15 Å or more of each crystal, k-points that span 38 Å or more, a Gaussian smearing of 0.1 eV and no search for lower electronic states. Each crystal's potential comes from a bulk run of its own. The plane waves fade out smoothly around 480 eV in r²SCAN, 360 eV in PBEsol and 570 eV in LAK. The conductance per area, G, is averaged over the electrons' energies at 300 K, with the atoms at rest, and is summed over 50 inequivalent k-points in r²SCAN, on a fixed mesh of 12×8. With G₁ and G₂ the perfect crystals' ballistic conductances, the specific resistance is 1/G − (1/G₁ + 1/G₂)/2, a formula that takes the arriving electrons' directions to be randomised. 1 fΩ m² is 10⁻¹⁵ Ω m².", "adhesion": "The work of adhesion parts two materials. A bare lead is left with a perfect, pure face, for which any atoms come from or go to its bulk. Each half keeps the stack's plane lattice, and was shaken and relaxed by r²SCAN, with no search for reconstructions. The energies are single points with 20 k-points and 0.15 eV of smearing, extrapolated to none, each with a search for lower electronic states, which tries other magnetic orders in r²SCAN only. PBEsol and RPBE use r²SCAN's structures, scaled evenly to their own mean volume of the two leads."}, "checks_and_errors": {"resistance": "This method missed its lab check. On sharp joins of 27 pairs of elemental metals, the main method differed from the resistances measured in cold, mostly sputtered multilayers by a factor of 1.8 on average, with 16 too high, and several off by over threefold. A magnet counted by a quarter of the sum of its two spins' resistances. Without the 4 pairs that mix most in those samples the mean factor was 1.6. Where two pairs' measurements differ by over 75%, it ordered them rightly 83% of the time. Through a layer of h-BN it was many orders of magnitude under the one measurement, whose transferred sheet may not have been in clean contact. We found no usable measurement for a conducting liner, a residue or a compound's join. As a second code, SIESTA with TBtrans repeated 88 of our smaller junctions in PBEsol, on the same structures and by the same formula. Of those, 53 had a liner or residue, and 81 were drawn at random. It gave no result on 2 more. It hadn't finished 2 more. Our DFT code's whole resistance differed from SIESTA's by a median 1.9%, and by at most 17%.", "adhesion": "Works of adhesion missed our lab check, on 12 similar pairs, nearly all with Cu. Clean cells at 0 K differed from the measurements, most of which were made hot, by 99% of their size on average (10 too high).", "our_tests_of_these_stacks": "In 12 stacks, longer leads with refined k-points moved the resistance by under 4%, but by 9% through graphene. In eight, denser k-points moved the work by under 1%. Relaxing 4 Å more of each lead moved the work by up to 3%, and the resistance by up to 4% in six joins and by 5, 9 and 21% through three crystalline films. In 12 joins drawn at random, a search of twice the effort from another seed found a form over 0.01 J/m² lower once, by 0.02 J/m². Another orientation can change both values far more. ", "limits": "A real join is often rough, mixed or contaminated. A small repeat has no widely spaced misfit dislocations, and fixes the crystals' orientation and strain."}, "layers_in_r²SCAN": {"lower NiAl": {"crystal": "CsCl type", "surface_cells": 8, "principal_strains_in_the_plane_percent": [-0.7, -1.6], "strain_along_the_normal_percent": 0.6}, "upper MoSi2": {"crystal": "C11b", "surface_cells": 5, "principal_strains_in_the_plane_percent": [1.7, 0.7], "strain_along_the_normal_percent": -0.4, "least_angle_between_its_closest_rows_and_those_of_the_crystal_below_deg": 24}, "atoms_added_to_the_lower_and_the_upper_lead's_perfect_face": [0, 0]}, "resistance": {"by_method": {"r²SCAN": {"specific_resistance_fOhm_m2": 9.98, "conductance_per_fOhm_m2": 0.06744, "perfect_crystal's_ballistic_conductance_per_fOhm_m2": {"lower NiAl": 1.04, "upper MoSi2": 0.114}, "percent_of_channels_reflected": {"lower NiAl": 93.5, "upper MoSi2": 41.0}, "percent_that_must_reflect_for_want_of_a_channel_at_the_same_wavevector_of_this_cell": {"lower NiAl": 89.0, "upper MoSi2": 0.0}, "change_in_the_resistance_on_every_other_k_point_percent": 0.7}, "PBEsol": {"specific_resistance_fOhm_m2": 9.91, "conductance_per_fOhm_m2": 0.06916, "perfect_crystal's_ballistic_conductance_per_fOhm_m2": {"lower NiAl": 1.05, "upper MoSi2": 0.123}, "percent_of_channels_reflected": {"lower NiAl": 93.4, "upper MoSi2": 43.6}, "percent_that_must_reflect_for_want_of_a_channel_at_the_same_wavevector_of_this_cell": {"lower NiAl": 88.0, "upper MoSi2": 0.0}, "change_in_the_resistance_on_every_other_k_point_percent": -0.3}, "LAK": {"specific_resistance_fOhm_m2": 10.3, "conductance_per_fOhm_m2": 0.06421, "perfect_crystal's_ballistic_conductance_per_fOhm_m2": {"lower NiAl": 1.04, "upper MoSi2": 0.105}, "percent_of_channels_reflected": {"lower NiAl": 93.9, "upper MoSi2": 39.0}, "percent_that_must_reflect_for_want_of_a_channel_at_the_same_wavevector_of_this_cell": {"lower NiAl": 90.0, "upper MoSi2": 0.0}, "change_in_the_resistance_on_every_other_k_point_percent": 0.9}}, "range_across_methods_as_percent_of_their_mean": 4.4, "what_it_adds_to_a_via_of_10_by_10_nm_in_r²SCAN_ohm": 99.8, "specific_resistance_if_the_join_scattered_every_electron_at_random_from_r²SCAN's_leads_fOhm_m2": 4.85}, "adhesion": {"lower NiAl | upper MoSi2": {"work_of_adhesion_J_m2": {"r²SCAN": 3.01, "PBEsol": 3.23, "RPBE": 2.51}, "work_functions_of_the_parted_faces_in_r²SCAN_eV": {"lower half": 4.83, "upper half": 4.15}}}, "with_copper_for_comparison": {"Cu(111) | NiAl(110)": {"specific_resistance_fOhm_m2": {"r²SCAN": 0.364, "PBEsol": 0.358, "LAK": 0.374}, "work_of_adhesion_J_m2": {"r²SCAN": 2.78, "PBEsol": 2.93, "RPBE": 2.12}}, "Cu(111) | MoSi2(110)": {"specific_resistance_fOhm_m2": {"r²SCAN": 14.8, "PBEsol": 13.5, "LAK": 16.3}, "work_of_adhesion_J_m2": {"r²SCAN": 2.84, "PBEsol": 3.14, "RPBE": 2.22}}}, "bonds_and_charges_in_r²SCAN": {"lower NiAl | upper MoSi2": {"spacing_of_the_two_first_layers_A": 2.19, "their_ranges_of_heights_A": [0.62, 0.17], "pairs_of_the_two_materials": {"Al-Si": {"shortest_A": 2.66, "within_2.78_A": {"per_nm2": 8.8, "mean_A": 2.69}}, "Al-Mo": {"shortest_A": 2.54, "within_3.19_A": {"per_nm2": 8.8, "mean_A": 2.73}}, "Ni-Si": {"shortest_A": 2.26, "within_2.89_A": {"per_nm2": 15.4, "mean_A": 2.36}}, "Ni-Mo": {"shortest_A": 2.96, "within_3.3_A": {"per_nm2": 15.4, "mean_A": 3.04}}}, "atoms_at_the_interface": {"lower NiAl": {"Al": {"atoms": 8, "mean_bader_charge_e": 1.81}, "Ni": {"atoms": 8, "mean_bader_charge_e": -1.45}}, "upper MoSi2": {"Mo": {"atoms": 5, "mean_bader_charge_e": -0.1}, "Si": {"atoms": 10, "mean_bader_charge_e": -0.08}}}}, "the leads' deeper relaxed planes": {"lower NiAl": {"Al": {"atoms": 16, "mean_bader_charge_e": 1.96}, "Ni": {"atoms": 16, "mean_bader_charge_e": -2.06}}, "upper MoSi2": {"Mo": {"atoms": 10, "mean_bader_charge_e": 0.19}, "Si": {"atoms": 20, "mean_bader_charge_e": -0.09}}}, "net_bader_charge_e_per_nm2": {"lower NiAl": 1.3, "upper MoSi2": -1.3}}, "notes": ["In r²SCAN, PBEsol and LAK: a crystal has few channels. "], "structure": {"about": "The relaxed slab. Its first 32 atoms and its next 30 are perfect crystal, which the lower and the upper lead continue.", "cell_A": [[7.9683, 0.0, 0.0], [-3.9995, 11.3742, 0.0], [0.0, 0.0, 33.0]], "atoms_A": [["Al", -2.006, 9.952, 8.537], ["Al", 1.979, 9.952, 8.537], ["Al", -2.002, 7.109, 8.537], ["Al", 1.982, 7.109, 8.537], ["Al", 5.97, 4.265, 8.537], ["Al", 1.986, 4.265, 8.537], ["Al", 5.974, 1.422, 8.537], ["Al", 1.99, 1.422, 8.537], ["Ni", 0.0, 0.0, 8.537], ["Ni", 3.984, 0.0, 8.537], ["Ni", 3.973, 8.531, 8.537], ["Ni", -0.012, 8.531, 8.537], ["Ni", 3.976, 5.687, 8.537], ["Ni", -0.008, 5.687, 8.537], ["Ni", 3.98, 2.844, 8.537], ["Ni", -0.004, 2.844, 8.537], ["Al", 3.971, 9.952, 6.5], ["Al", -0.013, 9.952, 6.5], ["Al", 3.975, 7.109, 6.5], ["Al", -0.01, 7.109, 6.5], ["Al", 3.978, 4.265, 6.5], ["Al", -0.006, 4.265, 6.5], ["Al", 3.982, 1.422, 6.5], ["Al", -0.002, 1.422, 6.5], ["Ni", 5.976, 0.0, 6.5], ["Ni", 1.992, 0.0, 6.5], ["Ni", 1.981, 8.531, 6.5], ["Ni", -2.004, 8.531, 6.5], ["Ni", 1.984, 5.687, 6.5], ["Ni", -2.0, 5.687, 6.5], ["Ni", 1.988, 2.844, 6.5], ["Ni", 5.972, 2.844, 6.5], ["Mo", 5.974, 0.567, 23.652], ["Mo", 1.987, 2.842, 23.652], ["Mo", 5.968, 5.116, 23.652], ["Mo", 1.98, 7.391, 23.652], ["Mo", -2.007, 9.666, 23.652], ["Si", 4.632, 2.826, 23.652], ["Si", 0.645, 5.101, 23.652], ["Si", 4.626, 7.376, 23.652], ["Si", 0.639, 9.65, 23.652], ["Si", 0.651, 0.551, 23.652], ["Si", -0.659, 2.857, 23.652], ["Si", 3.322, 5.132, 23.652], ["Si", -0.665, 7.407, 23.652], ["Si", 3.316, 9.682, 23.652], ["Si", 3.328, 0.582, 23.652], ["Mo", 3.968, 10.803, 25.908], ["Mo", 3.98, 1.704, 25.908], ["Mo", -0.007, 3.979, 25.908], ["Mo", 3.974, 6.254, 25.908], ["Mo", -0.013, 8.529, 25.908], ["Si", 6.626, 1.689, 25.908], ["Si", 2.639, 3.963, 25.908], ["Si", -1.349, 6.238, 25.908], ["Si", 2.633, 8.513, 25.908], ["Si", -1.355, 10.788, 25.908], ["Si", 1.334, 1.72, 25.908], ["Si", 5.316, 3.994, 25.908], ["Si", 1.328, 6.269, 25.908], ["Si", -2.659, 8.544, 25.908], ["Si", 1.322, 10.819, 25.908], ["Al", 3.901, 9.97, 14.611], ["Al", 0.07, 10.05, 14.677], ["Al", 4.042, 7.091, 14.613], ["Al", -0.097, 7.011, 14.678], ["Al", 3.972, 4.231, 14.6], ["Al", 0.003, 4.197, 14.384], ["Al", 3.97, 1.488, 14.383], ["Al", 0.001, 1.455, 14.6], ["Ni", 5.958, 0.275, 14.931], ["Ni", 1.987, 0.185, 14.937], ["Ni", 1.88, 8.361, 14.674], ["Ni", -1.908, 8.703, 14.675], ["Ni", 1.986, 5.502, 14.933], ["Ni", 5.983, 5.407, 14.93], ["Ni", 1.986, 2.842, 14.945], ["Ni", 5.97, 2.842, 15.0], ["Al", 1.973, 9.957, 12.682], ["Al", -2.009, 9.998, 12.654], ["Al", 1.984, 7.064, 12.654], ["Al", -1.999, 7.104, 12.682], ["Al", 2.0, 4.256, 12.627], ["Al", 5.958, 4.247, 12.635], ["Al", 1.974, 1.43, 12.627], ["Al", 5.985, 1.439, 12.635], ["Ni", 3.992, -0.011, 12.547], ["Ni", 7.949, 0.013, 12.548], ["Ni", -0.013, 8.53, 12.643], ["Ni", 3.971, 8.53, 12.702], ["Ni", -0.017, 5.698, 12.549], ["Ni", 3.993, 5.673, 12.549], ["Ni", 0.006, 2.82, 12.451], ["Ni", 3.969, 2.866, 12.452], ["Al", -0.013, 9.934, 10.573], ["Al", 3.968, 9.931, 10.588], ["Al", -0.011, 7.127, 10.574], ["Al", 3.976, 7.13, 10.588], ["Al", -0.008, 4.282, 10.542], ["Al", 3.98, 4.289, 10.527], ["Al", -0.004, 1.398, 10.527], ["Al", 3.983, 1.406, 10.541], ["Ni", -2.006, 11.356, 10.571], ["Ni", 1.974, 11.352, 10.571], ["Ni", -1.999, 8.532, 10.586], ["Ni", 1.975, 8.529, 10.586], ["Ni", -1.999, 5.709, 10.572], ["Ni", 1.982, 5.705, 10.571], ["Ni", 5.972, 2.843, 10.567], ["Ni", 1.988, 2.844, 10.55], ["Mo", -0.002, 3.985, 16.911], ["Mo", 3.986, 6.202, 17.003], ["Mo", -0.014, 8.528, 16.953], ["Mo", 3.955, 10.853, 17.004], ["Mo", 3.974, 1.695, 16.911], ["Si", -1.389, 6.303, 16.935], ["Si", 2.689, 8.54, 16.829], ["Si", -1.322, 10.746, 16.927], ["Si", 6.626, 1.663, 16.885], ["Si", 2.623, 3.991, 16.883], ["Si", 1.295, 6.308, 16.927], ["Si", -2.716, 8.515, 16.829], ["Si", 1.362, 10.751, 16.935], ["Si", 1.349, 1.691, 16.883], ["Si", 5.314, 4.017, 16.885], ["Mo", 1.986, 2.841, 19.156], ["Mo", 5.967, 5.107, 19.161], ["Mo", 1.976, 7.394, 19.153], ["Mo", -2.003, 9.662, 19.153], ["Mo", 5.973, 0.575, 19.161], ["Si", 0.638, 5.105, 19.122], ["Si", 4.624, 7.381, 19.138], ["Si", 0.647, 9.645, 19.156], ["Si", 0.665, 0.565, 19.159], ["Si", 4.63, 2.828, 19.115], ["Si", 3.307, 5.116, 19.159], ["Si", -0.674, 7.41, 19.156], ["Si", 3.317, 9.674, 19.138], ["Si", 3.334, 0.576, 19.122], ["Si", -0.658, 2.853, 19.115], ["Mo", 3.979, 1.703, 21.407], ["Mo", -0.006, 3.979, 21.407], ["Mo", 3.973, 6.254, 21.41], ["Mo", -0.013, 8.528, 21.412], ["Mo", 3.969, 10.803, 21.41], ["Si", 2.639, 3.962, 21.396], ["Si", -1.348, 6.236, 21.397], ["Si", 2.634, 8.514, 21.399], ["Si", -1.355, 10.79, 21.391], ["Si", 6.627, 1.694, 21.393], ["Si", 5.314, 3.988, 21.393], ["Si", 1.328, 6.267, 21.391], ["Si", -2.661, 8.542, 21.399], ["Si", 1.321, 10.82, 21.397], ["Si", 1.334, 1.72, 21.396]]}, "run_times": ["r²SCAN relaxation of a bulk crystal, in our DFT code (2 atoms): 6 s on 8 vCPUs (AMD EPYC).", "r²SCAN relaxation of a bulk crystal, in our DFT code (3 atoms): 15 s on 16 vCPUs (Intel Xeon).", "r²SCAN relaxation of the bulk crystals on their common plane lattice, in our DFT code (2 atoms): 80 s on 16 vCPUs (Intel Xeon).", "search for the stack's forms with the learned potentials PET-MAD-XS and PET-MAD, 2 runs (155 atoms): 653 to 666 s each on 16 vCPUs (Intel Xeon).", "r²SCAN relaxation of the stack, in our DFT code, 6 runs (153 to 155 atoms): 217 to 1,801 s each on 32 vCPUs (AMD EPYC, AMD EPYC 9755, Intel Xeon).", "r²SCAN single point of a strained bulk crystal, in our DFT code (2 atoms): 49 s on 16 vCPUs (AMD EPYC).", "r²SCAN single point, in our DFT code (155 atoms): 68 s on one H100.", "r²SCAN relaxation of one of the parted halves, in our DFT code, 2 runs (75 to 80 atoms): 114 to 204 s each on 16 vCPUs (Intel Xeon).", "r²SCAN single point, in our DFT code, 2 runs (75 to 80 atoms): 632 to 646 s each on 16 vCPUs (AMD EPYC).", "PBEsol relaxation of a bulk crystal, in our DFT code (2 atoms): 8 s on 8 vCPUs (AMD EPYC).", "PBEsol relaxation of a bulk crystal, in our DFT code (3 atoms): 26 s on 16 vCPUs (Intel Xeon).", "PBEsol single point, in our DFT code, 2 runs (75 to 80 atoms): 279 to 641 s each on 16 vCPUs (AMD EPYC, Intel Xeon).", "RPBE relaxation of a bulk crystal, in our DFT code (2 atoms): 11 s on 8 vCPUs (AMD EPYC).", "RPBE relaxation of a bulk crystal, in our DFT code (3 atoms): 25 s on 16 vCPUs (Intel Xeon).", "RPBE single point, in our DFT code, 2 runs (75 to 80 atoms): 266 to 1,097 s each on 16 vCPUs (AMD EPYC, Intel Xeon).", "PBEsol single point, in our DFT code (155 atoms): 32 s on one H100.", "RPBE single point, in our DFT code (155 atoms): 33 s on one H100.", "r²SCAN transmission in our DFT code (310 atoms): 151 s on one H100.", "PBEsol transmission in our DFT code (310 atoms): 90 s on one H100.", "LAK transmission in our DFT code (310 atoms): 184 s on one H100."]}